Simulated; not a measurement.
{"step": "SiCl2F2* → SiCl2F* + F*", "face": "CoSi₂(110)", "about": "Part of a network of reactions for the thermal atomic layer deposition of CoSi2 on itself. The slab was cut from the crystal at rev-vdW-DF2's lattice (a = 5.349 Å), and is 7.6 Å thick, with its lowest 60% of atoms held and Co and Si outermost. In rev-vdW-DF2 its surface energy is 16% above that of the lowest face that was tried, (111), at chemical potentials midway between those of the film's equilibria with its two neighbouring solids. In rev-vdW-DF2's tests of this slab with Cl, CO and an adatom, a finer k-mesh than the energies' moved an energy of adsorption by up to 0.03 eV (1.8%), a wider cell (where the site was the same) by 0.02 eV (1.3%), and more held layers by 0.03 eV (1.8%), where the percentages are of those energies' mean size.", "method": "Plane-wave PAW DFT in our DFT code. rev-vdW-DF2 made the structures and vibrations, from starts that learned potentials proposed, and r²SCAN+rVV10, optB88-vdW and RPBE are single points on those structures. optB88-vdW is close kin to rev-vdW-DF2, so their agreement shows little, and RPBE has no dispersion, so it binds large fragments too weakly. A star marks what is adsorbed. Each fragment is alone in its cell on a clean face, where a film that grows is crowded and rough. Energies are electronic, with no zero-point energy unless they say so. The slab is Co30Si60, with its lowest 54 atoms held, in a cell of 1.21 nm² by 27.5 Å, with a dipole correction. Its k-mesh is 2×2 shifted for structures and 3×3 shifted for energies, which are extrapolated from a Gaussian smearing of 0.2 eV. Each energy had a search for lower electronic states. rev-vdW-DF2's also tested for a magnet, and the other methods have spin only where it found one. Wavenumbers are with the slab held still, so by the reduced mass the stretch of a bond to one of its atoms is too low, by up to about half where that atom is much the lighter. Reactants and products are each at their lowest found, and apart, from runs that aren't among those timed here. For a metal complex that any cycle doses, a whole silane, H2, O2, O3 and N2O, that is only among the forms in which it lands from the gas. Free molecules and solids were relaxed in rev-vdW-DF2 too, in cells and meshes of their own, and each method has one cutoff for them and the slab. Atoms count as bonded within 1.22 times the sum of their covalent radii plus 0.1 Å, and hollows of different stacking aren't told apart.", "search": "The learned potential PET-MAD began 18 scans and 40 guesses with the bonds half made, and refined the lowest, which it also tried at 24 other places. Another learned potential climbed from 32 copies of the lowest tops. DFT tried 2 of the lowest paths, and a lower one may exist. Moves between sites and conformers are taken to be faster than the step. One calculator jumped between all these structures, which is the likely cause of any warning on its trajectory's energy.", "known_errors": ["Against 15 barriers of small molecules on Ru, Rh, Ir and NiAl, derived from measurements (three are those of functionals that match molecular beams, one of them RPBE), the mean absolute error was 0.41 eV (46% of the mean size) in rev-vdW-DF2, 0.50 (55%) in r²SCAN+rVV10, 0.35 (39%) in optB88-vdW and 0.16 (18%) in RPBE. On average rev-vdW-DF2 put the 7 from the gas 0.56 eV (77%) too low, the 5 splittings on the surface 0.29 eV (31%) too low and the 3 recombinations 0.28 eV (22%) too high. In rev-vdW-DF2, 29 differences between them of over 0.2 eV (0.87 on average) were 58% off, and 86% had the right sign. So rev-vdW-DF2 missed our pass mark (0.2 eV and 25%, with differences under 50% off and 85% right in sign). RPBE met it. Trends between faces are barely tested. No measured case had a halogen, a precursor or a large ligand, or was on Mo or a silicide.", "A random 162 steps were searched again on PET-MAD alone, about three times as hard and from another seed. In rev-vdW-DF2 its top was over 0.1 eV lower (about 14% of a typical barrier) in 24, and that much higher in 11. Only 10 of the lower ones were converged saddles that lead to the products, and those were at most 0.5 eV lower.", "As a test of the program alone, VASP made r²SCAN+rVV10 single points on the same structures for 1099 steps of smaller fragments without spin. Its barriers differed from our DFT code's by a mean 0.004 eV (0.6% of their mean size), and by at most 0.03."], "outcome": "The top is a saddle that was converged on DFT's forces, with a negative curvature along its mode. DFT relaxations from its two sides gave the structures before and after it. Those could stop at 0.05 eV/Å, so either may be a shelf and no true minimum. It's the highest point of a path of several stages, not all of which DFT followed.", "top_above_the_reactants_eV": {"rev-vdW-DF2": 0.87, "r²SCAN+rVV10": 0.87, "optB88-vdW": 0.93, "RPBE": 1.3, "range": "0.43 eV, 43% of their mean size (0.06 eV without RPBE)"}, "top_above_the_free_molecule_eV": {"rev-vdW-DF2": 0.53, "r²SCAN+rVV10": 0.45, "optB88-vdW": 0.49, "RPBE": 1.48, "range": "1.03 eV, 140% of their mean size (0.08 eV without RPBE)", "signs": "agree"}, "reaction_energy_eV": {"rev-vdW-DF2": -0.55, "r²SCAN+rVV10": -0.58, "optB88-vdW": -0.48, "RPBE": -0.17, "range": "0.41 eV, 92% of their mean size (0.10 eV without RPBE)", "signs": "agree"}, "rates": {"about": "By transition-state theory, at kT/h over the highest in free energy of the top and the two sides, with no tunnelling, diffusion or count of equivalent paths. Where two fragments meet, a constant is per site, and is to be multiplied by both coverages. The adsorbate's atoms vibrate harmonically on a rigid slab, with imaginary modes and those under 50 cm⁻¹ raised to that, which understates the entropy of what is loosely bound.", "°C": [200, 300, 400], "forward": {"rev-vdW-DF2_zero_point_change_to_the_top_eV": -0.05, "rev-vdW-DF2_prefactor_over_the_top_at_300_°C_per_s": "5.2e+11", "log10_rate_constant_per_s": {"rev-vdW-DF2": [2.9, 4.5, 5.6], "r²SCAN+rVV10": [3.0, 4.5, 5.6], "optB88-vdW": [2.3, 4.0, 5.1], "RPBE": [-1.6, 0.8, 2.4], "range": [4.6, 3.7, 3.2], "range_without_RPBE": [0.7, 0.5, 0.5]}}, "backward": {"rev-vdW-DF2_zero_point_change_to_the_top_eV": -0.01, "rev-vdW-DF2_prefactor_over_the_top_at_300_°C_per_s": "1.3e+12", "log10_rate_constant_per_s": {"rev-vdW-DF2": [-3.0, -0.3, 1.5], "r²SCAN+rVV10": [-3.3, -0.6, 1.3], "optB88-vdW": [-2.9, -0.3, 1.6], "RPBE": [-3.4, -0.7, 1.2], "range": [0.5, 0.4, 0.4], "range_without_RPBE": [0.4, 0.3, 0.3]}}, "from_the_gas": {"about": "Of an ideal gas that is trapped at every collision, and then either leaves or takes this step, on 15 sites a nm².", "collisions_per_site_and_s_at_10_Pa": [6900.0, 6300.0, 5800.0], "log10_chance_per_collision": {"rev-vdW-DF2": [-10.1, -8.9, -8.1], "r²SCAN+rVV10": [-9.1, -8.2, -7.4], "optB88-vdW": [-9.7, -8.6, -7.8], "RPBE": [-20.2, -17.3, -15.2], "range": [11.1, 9.1, 7.8], "range_without_RPBE": [1.0, 0.7, 0.7]}}}, "in_rev-vdW-DF2": {"apart": {"SiCl2F2*": "no bond to the slab", "F*": "F to 1 Si", "SiCl2F*": "Si to 1 Co"}, "along_the_path": {"before": {"eV_against_the_top_on_the_structures_mesh": -0.09, "parting_Si2–F3_Å": 1.67, "bonded": "F to 1 Co; Si to 1 Co"}, "top": {"eV_against_the_top_on_the_structures_mesh": 0.0, "parting_Si2–F3_Å": 1.78, "bonded": "Si to 1 Co and 1 Si; F to 1 Si"}, "after": {"eV_against_the_top_on_the_structures_mesh": -1.38, "parting_Si2–F3_Å": 3.72, "bonded": "Si to 1 Co; F to 1 Si"}}, "at_the_top": {"bonds_to_the_slab_Å": {"Si2–Co(s)": [2.45], "Si2–Si(s)": [2.74], "F3–Si(s)": [2.21]}, "own_bonds_Å": {"F1–Si2": 1.7, "Si2–F3": 1.78, "Si2–Cl4": 2.11, "Si2–Cl5": 2.08}, "bader_charge_e": -0.67, "bader_charges_e": {"F1": -0.83, "Si2": 2.46, "F3": -0.88, "Cl4": -0.7, "Cl5": -0.71}, "work_function_eV": {"clean": 5.09, "with_it": 5.64}, "d_band_centre_of_the_bonded_atoms_when_clean_eV": -1.17, "largest_move_of_a_slab_atom_Å": 0.2, "wavenumbers_cm-1": "57i 33 42 63 90 128 143 239 259 278 306 363 446 518 637", "structure_Å": "F1 0.00 0.00 2.37; Si2 -1.36 -0.99 2.12; F3 -2.73 -2.00 1.59; Cl4 -2.72 0.37 2.98; Cl5 -0.72 -2.46 3.45; Co(s) -0.18 -0.14 0.14; Si(s) -0.57 -2.34 -0.13; Si(s) -3.41 -3.25 -0.10"}}, "notes": ["SiCl2F2* is taken as it lands from the gas, with no full bond from its Si to the slab. A form with one may be much lower, and may be the one in which it lands on another face.", "In RPBE the reactant lies above the free molecule at this structure, so that method's rates here mean little."], "run_times": ["a search for a fragment's poses with the learned potential PET-MAD (95 atoms): 902 s on 16 vCPUs (Intel Xeon).", "a search for a step's saddles with the learned potential PET-MAD (95 atoms): 2,497 s on 16 vCPUs (AMD EPYC).", "rev-vdW-DF2 search for a saddle and its ends in our DFT code, with the learned potential PET-MAD choosing the steps (95 atoms): 1,007 s on 16 vCPUs (Intel Xeon).", "rev-vdW-DF2 relaxation of a slab in our DFT code (90 atoms): 25 s on 16 vCPUs (AMD EPYC).", "rev-vdW-DF2 single point on a slab in our DFT code, with a search for lower electronic states, 3 runs (90 to 95 atoms): 54 to 509 s each on 16 vCPUs (AMD EPYC, Intel Xeon).", "r²SCAN+rVV10 single point on a slab in our DFT code, with a search for lower electronic states, 2 runs (90 to 95 atoms): 223 to 262 s each on 16 vCPUs (AMD EPYC, Intel Xeon).", "optB88-vdW single point on a slab in our DFT code, with a search for lower electronic states, 2 runs (90 to 95 atoms): 86 to 100 s each on 16 vCPUs (AMD EPYC, Intel Xeon).", "RPBE single point on a slab in our DFT code, with a search for lower electronic states, 2 runs (90 to 95 atoms): 55 to 65 s each on 16 vCPUs (AMD EPYC, Intel Xeon).", "searches for saddles and their ends with a learned potential, and not DFT (95 atoms): 30 s on one shared H100.", "rev-vdW-DF2 force constants of an adsorbate by finite differences in our DFT code (95 atoms): 884 s on 16 vCPUs (Intel Xeon)."]}